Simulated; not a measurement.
{"formula": "SrWO4", "space_group": "I4_1/a", "property": "core-level binding energy in X-ray photoemission", "of": {"line": "W 4f7/2"}, "method": {"name": "HSE06 without the valence electrons' spin–orbit coupling, with a core electron taken out of one atom in a supercell of 96 atoms, and the valence electrons relaxed (ΔSCF)", "program": "dft", "known_error": "In our tests without moments, this calculation in HSE06 put 15 measured lines of elements past Ti too low by 0.4 to 2.8 eV, so only differences between one element's crystals should be set against measurements."}, "notes": ["The hole leaves the supercell charged. The DFT code adds 0.55 eV for its periodic images, with the electrons' permittivity of 3.3 to 3.4 that it gives in r²SCAN.", "Counted from the valence band's top, an energy tells as much of that top as of the atom's charge, and a spectrum that is counted from the Fermi level would lie higher.", "The energies are the calculation's own, with no measured line to set their scale. In the supercell, the DFT code's search for a lower state of the electrons was off. Satellites, vibrations and surfaces are left out.", "The remaining notes are on the crystal's structure and ground state.", "In a wide-gap oxide of Ti, V, Nb, Ta, Mo or W, the gap in r²SCAN is typically 0 to 15% below the measured edge of absorption, by our tests."], "values": {"binding_energy_from_the_valence_band_top_eV": 31.89, "counted_from": "the valence band's top"}, "structure": {"origin_choice": 2, "cell": {"a": 5.431, "c": 11.93}, "sites": [["Sr", "4a", 0, 0.25, 0.125], ["W", "4b", 0, 0.25, 0.625], ["O", "16f", 0.1411, 0.015, 0.7076]], "relaxed_in": "r²SCAN", "starting_structure": "a calculated one from the Materials Project"}, "ground_state": {"method": "r²SCAN", "program": "dft", "energy_above_hull_meV_per_atom": 0, "magnetic_order": "none"}, "notes_on_the_results": {"notes": ["The same calculation in plain r²SCAN gives 32.98 eV. Part of that difference is the core's own, and alike in all of the element's crystals."]}, "run_times": {"this_property": ["HSE06 single point (12 atoms, 72 k-points): 16 s on 16 vCPUs (AMD EPYC).", "r²SCAN DFPT permittivity and Born charges with their ground state (12 atoms, 75 k-points, 75-point k-mesh for the density and further k-points of its own for the field's response): 7 s on 16 vCPUs (AMD EPYC).", "pydefect, image-charge correction: 2 s on 4 vCPUs (AMD EPYC).", "HSE06 ΔSCF core-level binding energy from a ground state and a spin-polarised core-hole run (96 atoms, 9 k-points): 49 min on 32 vCPUs (AMD EPYC).", "r²SCAN single point (12 atoms, 72 k-points): 6 s on 4 vCPUs (AMD EPYC).", "r²SCAN ΔSCF core-level binding energy from a ground state and a spin-polarised core-hole run (96 atoms, 9 k-points): 2.8 min on 16 vCPUs (AMD EPYC).", "Together these used 27 vCPU-hours."]}}